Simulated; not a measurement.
{"formula": "MgGeSb2", "space_group": "I-42d", "property": "doping limits", "method": {"name": "r²SCAN+rVV10 supercells of the charged native defects, at one k-point, corrected for their size, and set against HSE06's band edges", "program": "VASP 6.6.1, with our DFT code for the band edges and the permittivity, and pydefect 0.10.1 for the correction", "known_error": "Where two crystals' limits differed by 0.75 eV or more, the one with the lower value had reached the higher measured carrier density in 26 of 26 p-type pairs, mostly against three oxides, and 36 of 47 n-type ones, and in wide gaps the limits can be too hopeful by 0.7 eV or more."}, "notes": ["The limits are from vacancies of Mg, Ge and Sb; interstitial Mg, Ge and Sb; the antisites Sb on Mg, Sb on Ge, Mg on Sb, Ge on Mg, Mg on Ge and Ge on Sb. Net charges are in brackets, with any spin. With its electrons paired, each is taken at its usual charges, or, if it has none, at growing charges of both signs, up to one that is too great for it, and beyond 4 only as far as its ions' full charges lead. Unpaired electrons are tried where one of those states has a level for them. A listed state needn't be the defect's stable one anywhere in the gap, and at a high charge may include carriers that the host traps beside it. The supercell has 48 atoms, and its images lie 11.8 Å apart. There, at one mean-value k-point, away from Γ, VASP relaxed 67 defect structures with PBEsol, and then, with r²SCAN+rVV10, each defect's best at each charge that it held. A relaxation stops, often at its first step in the second functional, once it is predicted to gain under 4 meV more in the first or 8 meV in the second, and that gain is counted. One that runs out of steps may have up to 50 meV left. The size correction (after Kumagai and Oba) uses a static permittivity of 14.1 to 14.9 by axis.", "A limit is the Fermi level at which the first of these native defects costs nothing, and says nothing of whether a dopant dissolves or is shallow.", "The remaining notes are on the crystal's structure and ground state.", "Without spin–orbit coupling, a narrow gap in r²SCAN+rVV10 of a compound of Sb, Te, Hg or Tl can be too wide as well as too narrow.", "With spin–orbit coupling a gap in r²SCAN+rVV10 is usually too narrow, so it needn't be nearer the real one than the gap without."], "caution": "Some of these results are doubtful; see the notes after them.", "structure": {"cell": {"a": 6.41, "c": 12.089}, "sites": [["Mg", "4a", 0, 0, 0], ["Ge", "4b", 0, 0, 0.5], ["Sb", "8d", 0.2717, 0.25, 0.125]], "relaxed_in": "r²SCAN+rVV10", "starting_structure": "a calculated one from the Alexandria database"}, "values": {"host_band_gap_eV": 1.0, "p_type_limit_above_valence_band_eV": -0.1, "n_type_limit_below_conduction_band_eV": 0.12, "growth_for_these_limits": "the only one that competing phases leave"}, "ground_state": {"method": "r²SCAN+rVV10", "program": "our DFT code", "energy_above_hull_meV_per_atom": 94, "magnetic_order": "none"}, "notes_on_the_results": {"notes": ["Aligned by the mean electrostatic potential, HSE06's valence-band top lies 0.16 eV below r²SCAN+rVV10's, and its conduction-band bottom 0.10 eV above r²SCAN+rVV10's, whose gap is 0.73 eV with the supercell's settings. These values leave out spin–orbit coupling, which narrows the ground state's gap by 0.16 eV. The chemical potentials are bounded by the crystal's competing phases, calculated in our DFT code with r²SCAN+rVV10 at 0 K. Any lower form of its own formula is ignored. These energies put the crystal 94 meV per atom above its competing phases of other formulas, so it is taken as level with them, which narrows the chemical potentials' range or fixes them. No growth is in equilibrium with so unstable a crystal. Its own atoms' chemical potentials are on average 0.09 eV higher than those that are used, and one element's may be many times that, which could shift a limit either way.", "p-type limit: −0.10 eV, counted from the valence-band top into the gap, and so inside the band. Only with the Fermi level there would Sb on Ge (+) cost nothing. By HSE06's edges that is too near the edge to tell whether p-type doping is hindered. This is with chemical potentials, counted from the elements at 0 K, of −0.82 eV for Mg, 0.00 eV for Ge and 0.00 eV for Sb, in equilibrium with elemental Ge, elemental Sb and solid Mg₃Sb₂ from the Materials Project.", "In that growth, with the Fermi level at the valence-band top, the formation energies, in the order in which the donors would pin it, are 0.10 eV for Sb on Ge (+), 0.25 eV for Ge on Mg (2+), 0.87 eV for Sb on Mg (3+), 0.72 eV for Sb on Mg (2+, spin 1/2), 0.74 eV for interstitial Mg (2+), 0.59 eV for Ge on Mg (+, spin 1/2), 1.83 eV for interstitial Sb (3+), 1.35 eV for interstitial Ge (2+), 0.82 eV for Sb on Mg (+), 1.72 eV for interstitial Sb (2+, spin 1/2), 2.89 eV for Mg on Sb (3+), 1.08 eV for interstitial Mg (+, spin 1/2), 2.26 eV for Mg on Sb (2+, spin 1/2), 1.55 eV for interstitial Ge (+, spin 1/2), 1.73 eV for interstitial Sb (+), 1.83 eV for Mg on Sb (+) and 2.27 eV for the Sb vacancy (+). Where a defect costs more at a greater charge, by these energies it never takes that charge with the Fermi level in the gap. Sb on Ge (+) has 4 Sb at 2.83 Å, where Ge had 4 Sb at 2.64 Å.", "n-type limit: 0.12 eV, counted from the conduction-band bottom into the gap. With the Fermi level there, Mg on Ge (2−) costs nothing. By HSE06's edges that is too near the edge to tell whether n-type doping is hindered. This is in the same growth.", "In that growth, with the Fermi level at the conduction-band bottom, the formation energies, in the order in which the acceptors would pin it, are −0.24 eV for Mg on Ge (2−), −0.08 eV for the Mg vacancy (2−), 0.11 eV for Ge on Sb (−), 0.99 eV for the Ge vacancy (4−), 0.77 eV for the Ge vacancy (3−, spin 1/2), 1.44 eV for the Sb vacancy (3−), 1.05 eV for the Sb vacancy (2−, spin 1/2), 0.53 eV for Mg on Ge (−, spin 1/2), 1.75 eV for Mg on Sb (3−), 2.51 eV for Mg on Sb (4−, spin 1/2), 0.74 eV for the Mg vacancy (−, spin 1/2), 1.75 eV for Mg on Sb (2−, spin 1/2), 1.06 eV for the Sb vacancy (−), 1.47 eV for interstitial Sb (−) and 2.04 eV for Mg on Sb (−). Where a defect costs more at a greater charge, by these energies it never takes that charge with the Fermi level in the gap. For interstitial Sb (3−) there is only a rough estimate from PBEsol, by which it would pin the Fermi level later. Mg on Ge (2−) has 4 Sb at 2.74 Å, where Ge had 4 Sb at 2.64 Å.", "The Sb vacancy (3+), the Sb vacancy (2+), interstitial Ge (4+), interstitial Ge (3+), Mg on Sb (5+) and Mg on Sb (4+) are left out, since each doesn't hold that charge here, and takes electrons from the valence band or from distant atoms. Whether a defect holds a charge was tested only in PBEsol or r²SCAN, so a state that is left out might be held with the Fermi level between r²SCAN's band edge and HSE06's. The p-type limit lies beyond r²SCAN's own band edge, so such a state could pin the Fermi level sooner. A hole or an electron in a wide orbital that is made of a band's own states is taken to move with that band's edge from r²SCAN to HSE06. The formation energies above include that change, which is 0.32 eV for the Sb vacancy (+), 0.32 eV for Mg on Sb (3+), 0.16 eV for Mg on Sb (2+, spin 1/2), 0.16 eV for the Mg vacancy (−, spin 1/2), 0.10 eV for Mg on Sb (4−, spin 1/2) and 0.16 eV for Mg on Ge (−, spin 1/2)."]}, "run_times": {"this_property": ["Our DFT code, r²SCAN single point, 2 runs (8 atoms): 8 s (36 k-points) and 11 s (147 k-points) on 4 vCPUs (AMD EPYC).", "Our DFT code, r²SCAN single point with band energies, 2 runs (8 atoms, 5×5×5 k-mesh): 9 s (bands at 7 k-points) and 21 s (bands at 61 k-points) on 4 vCPUs (AMD EPYC).", "Our DFT code, HSE06 single point with band energies (8 atoms, 75 k-points, bands at 3 k-points): 64 s on 16 vCPUs (AMD EPYC).", "Our DFT code, r²SCAN single point with band energies (8 atoms, 75 k-points, bands at 4 k-points): 7 s on 4 vCPUs (AMD EPYC).", "Our DFT code, r²SCAN DFPT Γ-point phonons, permittivity and Born charges with their ground state (8 atoms, 147 k-points, further k-points of its own for the field's response): 59 s on 16 vCPUs (AMD EPYC).", "pydefect, finite-size charge corrections, 101 runs: 2 to 3 s each on 4 vCPUs, summing to 4.2 min.", "Its runs, timed or not, include those on the perfect crystal, and any on an element, but not those behind its hull of competing phases."]}}